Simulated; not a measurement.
{"formula": "La2Au4ZnSi3", "space_group": "P-4m2", "property": "plasma frequency and Fermi velocity", "method": {"name": "r²SCAN", "program": "The DFT code and BoltzTraP2 26.3.1", "known_error": "In our tests on 28 metals, its plasma frequencies missed the measured ones by 13% in the median and were mostly too high, most of all in the magnets Fe and FeSn, at 1.7 and 2.6 times the measured."}, "notes": ["BoltzTraP2 interpolated the bands from 252 irreducible k-points. The sums over the Fermi surface are at 300 K, without spin–orbit coupling. The plasma frequency is Drude's, unscreened. All electrons are taken to have one mean free path λ, which isn't calculated. Correlations that make electrons heavier are left out."], "structure": {"cell": {"a": 4.372, "c": 10.355}, "sites": [["La", "2g", 0, 0.5, 0.2478], ["Au", "1a", 0, 0, 0], ["Au", "1b", 0.5, 0.5, 0], ["Au", "2g", 0, 0.5, 0.6294], ["Zn", "1c", 0.5, 0.5, 0.5], ["Si", "1d", 0, 0, 0.5], ["Si", "2g", 0, 0.5, 0.8667]], "relaxed_in": "r²SCAN", "starting_structure": "a calculated one from the Alexandria database"}, "values": {"plasma_frequency_eV": 4.52, "rms_fermi_velocity_1e5_m_per_s": 6.38, "resistivity_times_mean_free_path_1e-16_ohm_m2": 16.7, "lowest_plasma_frequency_eV": 3.72, "highest_plasma_frequency_eV": 4.87, "resistivity_times_mean_free_path_along_best_axis_1e-16_ohm_m2": 14.1, "resistivity_times_mean_free_path_along_worst_axis_1e-16_ohm_m2": 25.9}, "ground_state": {"method": "r²SCAN", "program": "dft", "energy_above_hull_meV_per_atom": 0, "magnetic_order": "none"}, "notes_on_the_results": {"notes": ["The plasma frequency is 4.87 eV in the ab plane and 3.72 along c, with a root mean square of 4.52. On their own k-mesh, these sums have 0.38 states per eV and atom at the Fermi level.", "The resistivity times λ is 14.1 × 10⁻¹⁶ Ω m² in the ab plane and 25.9 along c, with a harmonic mean of 16.7."]}, "run_times": {"this_property": ["r²SCAN single point with band energies (10 atoms, 256 k-points, bands at 50 k-points): 27 s on 4 vCPUs (AMD EPYC).", "r²SCAN single point with band energies, 4 runs (10 atoms, 256 k-points): from 15 s (bands at 115 k-points) to 30 s (bands at 320 k-points) on 16 vCPUs (AMD EPYC), summing to 96 s.", "BoltzTraP2, band interpolation and Boltzmann transport, 3 runs (10 atoms, 5 bands): from 5 s (115 irreducible k-points) to 7 s (50 irreducible k-points) on 4 vCPUs (AMD EPYC), summing to 18 s.", "Together these used 29 vCPU-minutes."]}}